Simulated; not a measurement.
{"material": "amorphous Ga₀.₇La₀.₃O₁.₅ on GaN", "family": "amorphous insulators on GaN and silicon carbide", "design": {"channel": "GaN", "host": "Ga", "guest": "La", "share": 0.3, "nitrogen": 0}, "what": "band alignment of amorphous Ga₀.₇La₀.₃O₁.₅ on GaN(0001)", "method": "The line-up is the mean of 10 stacks in r²SCAN, and the insulator's edges are the median of 6 vibrating cells in dielectric-dependent PBE0. All were quenched with the learned potential PET-MAD. The channel's edges are HSE06's, with spin–orbit coupling. The code is our DFT code, but for the channel's lattice and spin–orbit shift and the permittivity, which are VASP's. The interfaces are abrupt, with no interlayer. A stack has a gap if r²SCAN gives it over 0.3 eV at its one k-point. The others are averaged in, and the barriers are unsound if they are the majority. The optical permittivity is from r²SCAN in VASP.", "check_against_measurements": {"summary": "Barriers for holes were compared with 18 photoemission values from three groups, mostly of simple oxides on GaN. A change of insulator within one group's values was 0.63 eV off, against 1.03 eV for predicting no change, but among the metal oxides alone it was hardly better than predicting no change. Barriers for electrons failed the same check (1.6 eV off, no better than no change), and oxynitrides, the interface's own dipole and the other properties are unchecked.", "properties": {"barrier for holes": {"bar": "missed, with an error in a change of 0.63 eV, where 0.5 was allowed and predicting no change gives 1.03", "least_change_taken_as_resolved": "0.65 eV"}}, "failed": {"barrier for electrons": "an error in a change of 1.63 eV, against a bar of 0.50 and 1.60 for predicting no change"}}, "known_limit": "Against 12 measured cases on GaN and SiC, ten of this method's conduction edges were within about 0.8 eV, as often high as low. MgO's was about 3 eV too low, and that of an oxide of Al and Ti 1.5 eV too high. So a change in the barrier for electrons between insulators was no better than predicting none.", "caveats": ["By our own rule, a cell is partly crystallised if its cations' strongest Bragg peak is over half a perfect crystal's. Glassy ones have 0.15 to 0.4 of it, and some lie between.", "The hybrid's gaps of these glasses can miss those of real films by about 2 eV either way. Silica's is 9.9 eV against a measured 8.9 (Afanas'ev and Stesmans, 2000), and MgO's barriers on GaN are 2.3 eV for holes and 0.1 for electrons, against a measured 1.2 and 2.8 (Supardan and colleagues, 2019)."], "against_photoemission": "This very pair wasn't compared. In the check's Ga₂O₃ on GaN, the insulator's conduction edge over the channel's valence edge is 0.38 eV below one group's measured value, and the barrier for holes is within 0.1 eV of one group's measured value. This design may miss by another amount.", "percent_of_stacks_with_a_gap": 100.0, "channel_gap_ev": 3.154, "values": {"electron_barrier_ev": 0.978, "hole_barrier_ev": 0.934, "insulator_gap_ev": 5.066, "density_g_cm3": 5.318, "optical_permittivity": 3.57}, "standard_errors_of_sampling": {"electron_barrier_ev": 0.105, "hole_barrier_ev": 0.106, "insulator_gap_ev": 0.105, "density_g_cm3": 0.058, "optical_permittivity": 0.032}, "partly_crystallised_but_counted_with_the_rest": {"stacks": "0 of 10", "cells_of_the_glass": "0 of 6"}, "definitions": "The barrier for holes is the channel's valence edge less the insulator's, and that for electrons is the insulator's conduction edge less the channel's. By our own rule, the glass's valence edge passes over one filled level for every 20 anions, which in oxides usually puts it 0.2 to 0.7 eV under the highest, and with nitrogen can put it further. Its conduction edge passes over up to as many empty levels that are spread over fewer than ten atoms.", "run_times": ["r²SCAN and HSE06 on the channel's crystal in our DFT code (4 atoms): 11 s on 16 vCPUs (Intel Xeon).", "melt, quench and vibrations of the glass with PET-MAD, 6 runs (110 atoms): 2,266 to 2,457 s each on 4 vCPUs (AMD EPYC).", "r²SCAN relaxation of the glass in our DFT code, 6 runs (110 atoms): 172 to 294 s each on 16 vCPUs (AMD EPYC, Intel Xeon).", "levels of the glass in our DFT code, once with HSE06 and twice with dielectric-dependent PBE0, 6 runs (110 atoms): 344 to 837 s each on 16 vCPUs (AMD EPYC, Intel Xeon).", "melt and quench of the insulator on the channel with PET-MAD, 10 runs (292 atoms): 1,285 to 3,091 s each on 16 vCPUs (AMD EPYC).", "r²SCAN relaxation of the stack in our DFT code, 10 runs (382 atoms): 382 to 869 s each on 16 vCPUs (Intel Xeon)."]}